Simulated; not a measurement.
{"molecule": "Mo(PMe3)2", "what": "The cross section and rate for the ionisation of bis(trimethylphosphine)molybdenum by electrons, with its polarisability, in the gas", "formula": "C6H18MoP2", "ligands": {"PMe3": "trimethylphosphine"}, "about": "Each species is calculated as one molecule in vacuum, in its lowest form found. Molecules are chosen to fill series, and some have never been made.", "series": ["The ions of MoL2 (L neutral), in the gas", "The ions of MoClₙ(PMe3)2, in the gas", "The ions of Mo(CO)₂₋ₙ(PMe3)ₙ, in the gas"], "method": {"structure": "The lowest form found of the neutral, a quintet, from starts that the learned potential OrbMol-v2 proposed. It was relaxed in ωB97X-D3(BJ), in PySCF.", "cross_section": "The binary-encounter-Bethe (BEB) model of Kim and Rudd (Phys. Rev. A 50, 3954), a formula with no fitted constant, on the binding and kinetic energies of Hartree–Fock orbitals from PySCF 2.15.1. Those are in def2-TZVP. The level with the largest share (89%) of the orbital that ωB97X-D3(BJ)'s ion lacks is moved to ωB97M-V's vertical ionisation energy, as is any that lies above that, and the others keep Hartree–Fock's energies, which are often too deep. The rates depend strongly on those levels, so they're rougher than the peak. It's the total over all the ions that a collision gives, but leaves out excitation followed by autoionisation. Orbitals of like energies are listed together. Atoms beyond Ne have that basis uncontracted, and SBKJC core potentials, after Huo and Kim (Chem. Phys. Lett. 319, 576). Ionisation from those cores is left out.", "on_G₀W₀'s_levels": "The same sum, on ωB97X-D3(BJ)'s orbitals in that basis, with their binding energies from PySCF's G₀W₀ (density-fitted, by analytic continuation), and with no level moved. Each estimates a band of the photoelectron spectrum, without spin–orbit coupling, though beyond about 20 eV a real band often breaks up into satellites. Levels that DFT puts deeper than 40 eV only keep DFT's energies, and are marked so. A level's make-up is Löwdin's, in the free atoms' orbitals. Each spin has levels of its own, which only roughly stand for the ion's multiplets.", "dipole_and_polarisability": "ωB97M-V without its VV10 term, in PySCF, with all electrons in x2c-TZVPPall and diffuse functions. The polarisability is the electronic part alone, from the dipole in small static fields."}, "checks_against_measurements": ["On 1 measured peak cross section of a transition metal's compound, BEB on Hartree–Fock's levels is off by 0.30 Å² (2.0%), but that is too few to judge. BEB on G₀W₀'s levels is off by 9.7%.", "The rates, and the cross sections away from the peak, aren't checked.", "On 23 measured first photoelectron bands of transition metals' compounds (mostly closed shells), G₀W₀ is off by a mean of 0.25 eV (2.6%) and at most 0.7 eV, which passes the limit of 5% that was set beforehand. Their deeper levels aren't checked.", "On 16 measured polarisabilities (of hydrides, halides, three metallocenes and OsO4), ωB97M-V is off by a mean of 0.31 Å³ (3.6%), which passes the limit of 6% that was set beforehand, as do its trends. It had no case like this one, so this counts as unchecked."], "doubts": ["Some of these results are doubtful; see the notes after them."], "vertical_ionisation_energy_eV": {"ωB97M-V": 4.11, "PBE0-D3(BJ)": 3.77, "r²SCAN-D4": 3.77, "B2GP-PLYP-D3(BJ)": 4.01}, "Hartree–Fock_orbitals_[binding_eV,kinetic_eV,electrons]": [[2.6, 9.3, 1, "moved to the ionisation energy"], [6.5, 29.8, 1], [8.5, 50.0, 4], [9.7, 24.0, 2], [11.0, 23.1, 1], [11.9, 26.1, 1], [12.8, 29.0, 8], [14.7, 27.6, 4], [15.2, 26.3, 8], [16.0, 24.1, 8], [16.6, 22.5, 4], [19.9, 22.0, 4], [25.7, 33.6, 8], [28.2, 24.8, 4], [43.1, 50.9, 2], [44.0, 50.1, 1], [50.8, 49.1, 3], [75.6, 33.1, 1], [81.1, 32.1, 1], [305.5, 435.9, 12]], "BEB_cross_section_Å²": {"8 eV": 4.05, "10 eV": 5.9, "12 eV": 7.8, "15 eV": 10.8, "20 eV": 17.3, "30 eV": 26.0, "50 eV": 32.2, "70 eV": 32.7, "100 eV": 30.9, "200 eV": 23.6, "500 eV": 13.5, "1000 eV": 8.09}, "its_peak": {"eV": 64, "Å²": 32.8}, "BEB_rate_coefficient_for_Maxwellian_electrons_m³_per_s": {"kT = 2 eV": {"value": 1e-14, "with_the_methods'_highest_and_lowest_ionisation_energies": [1e-14, 1.4e-14]}, "kT = 3 eV": {"value": 3.1e-14, "with_the_methods'_highest_and_lowest_ionisation_energies": [3.1e-14, 3.7e-14]}, "kT = 5 eV": {"value": 9.5e-14, "with_the_methods'_highest_and_lowest_ionisation_energies": [9.5e-14, 1.1e-13]}, "kT = 10 eV": {"value": 3.1e-13, "with_the_methods'_highest_and_lowest_ionisation_energies": [3.1e-13, 3.3e-13]}}, "on_G₀W₀'s_levels": {"G₀W₀_levels_[binding_eV,kinetic_eV,electrons,make-up]": [[3.6, 20.0, 1, "57% Mo 5s, 40% Mo 4d"], [5.3, 27.7, 1, "50% Mo 4d, 46% Mo 5s"], [5.7, 49.8, 2, "100% Mo 4d"], [6.1, 46.0, 2, "92% Mo 4d"], [8.7, 24.5, 1, "63% P 3p"], [8.9, 24.5, 1, "63% P 3p"], [10.0, 24.3, 1, "46% P 3p"], [10.5, 25.6, 1, "42% P 3p, 20% Mo 4d"], [11.9, 29.6, 8, "60% C 2p"], [13.7, 28.2, 4, "59% C 2p, 39% H 1s"], [14.2, 26.8, 8, "59% C 2p, 36% H 1s"], [14.9, 24.3, 8, "59% C 2p, 30% H 1s"], [15.3, 22.6, 4, "56% C 2p, 30% H 1s"], [17.7, 22.9, 4, "39% C 2p, 28% P 3s"], [22.4, 34.4, 8, "52% C 2s, 36% H 1s"], [24.3, 24.5, 4, "42% C 2s, 24% H 1s"], [40.3, 50.4, 3, "99% Mo 4p", "DFT's"], [43.3, 49.7, 3, "99% Mo 4p", "DFT's"], [67.8, 33.2, 1, "98% Mo 4s", "DFT's"], [70.2, 32.9, 1, "98% Mo 4s", "DFT's"], [279.5, 435.5, 12, "99% C 1s", "DFT's"]], "BEB_cross_section_Å²": {"8 eV": 5.85, "10 eV": 8.66, "12 eV": 11.3, "15 eV": 15.7, "20 eV": 23.9, "30 eV": 34.0, "50 eV": 40.4, "70 eV": 40.4, "100 eV": 37.6, "200 eV": 28.3, "500 eV": 15.9, "1000 eV": 9.5}, "its_peak": {"eV": 59, "Å²": 40.7}, "BEB_rate_coefficient_for_Maxwellian_electrons_m³_per_s": {"kT = 2 eV": 1.5e-14, "kT = 3 eV": 4.4e-14, "kT = 5 eV": 1.3e-13, "kT = 10 eV": 4.2e-13}, "agreement": "Its first level, at 3.62 eV, is 12% below ωB97M-V's vertical ionisation energy. Its peak is 24% above that on Hartree–Fock's levels, and its rate at kT = 3 eV is 42% above theirs."}, "in_ωB97M-V": {"dipole_moment_D": 0.01, "mean_polarisability_Å³": 36.2}, "atoms_in_ωB97X-D3(BJ)_Å": "Mo 0.000 0.000 0.000; C 1.203 0.228 3.481; P -0.242 0.575 2.422; C -1.585 -0.276 3.319; C -0.581 2.328 2.801; H 2.072 0.786 3.101; H 1.441 -0.844 3.427; H 1.014 0.511 4.529; H -1.428 -1.362 3.258; H -2.545 -0.046 2.834; H -1.623 0.032 4.376; H -0.675 2.496 3.886; H 0.236 2.948 2.403; H -1.511 2.633 2.300; C -0.699 0.472 -3.590; P 0.237 -0.573 -2.423; C 1.927 -0.491 -3.108; C -0.290 -2.252 -2.907; H -0.540 0.155 -4.633; H -1.770 0.414 -3.348; H -0.383 1.519 -3.472; H 1.943 -0.758 -4.177; H 2.577 -1.179 -2.548; H 2.320 0.527 -2.978; H -1.349 -2.389 -2.643; H -0.156 -2.422 -3.988; H 0.296 -2.991 -2.343", "notes_on_the_results": {"doubts": ["G₀W₀'s first level is over 10% from ωB97M-V's vertical ionisation energy, so the rates, which depend strongly on the threshold, are rougher than usual."]}, "run_times": ["ωB97X-D3(BJ) relaxations of a neutral species, with its vibrations, and its single points in four functionals and with spin–orbit coupling, and its ions at that structure, its Hartree–Fock orbitals and its dipole in small fields, in PySCF (27 atoms): 3,985 s on 16 vCPUs (AMD EPYC).", "ωB97X-D3(BJ) single points of a neutral and its cation, with the neutral's Hartree–Fock orbitals and G0W0 levels, in PySCF (27 atoms): 786 s on 16 vCPUs (AMD EPYC)."]}